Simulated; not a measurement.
{"formula": "Ce15B8N25", "space_group": "R-3c", "property": "a calculation that gave no result", "of": "relaxed structure and ground state", "method": {"name": "BEEF-vdW", "program": "VASP 6.6.1", "in_general": "The crystal is relaxed with density functional theory in VASP, a plane-wave PAW code, using BEEF-vdW, a nonlocal van der Waals functional that was trained on molecules, solids and surfaces, with spin. DFT starts from a learned potential's guess (PET-MAD or PET-OMat) where that lies near the starting structure, and from the starting structure too where the guess goes far. A few collinear magnetic orders are tried wherever a moment survives, and the relaxation keeps the starting symmetry unless such an order lowers it. All this is at 0 K, for perfectly ordered crystals, without zero-point energy, spin–orbit coupling or a Hubbard U. VASP gives the energies, forces and stresses, and our own optimiser moves the atoms and the cell, with the stress corrected for the finite cutoff."}, "notes": ["Its times may leave out other runs that it had begun."], "structure": {"relaxed_in": null, "starting_structure": "a measured one from the Crystallography Open Database", "before_relaxation": {"space_group": "R-3c", "cell": {"a": 14.5, "c": 21.155}, "sites": [["Ce", "18e", 0.1494, 0, 0.25], ["Ce", "36f", 0.0018, 0.2597, 0.8373], ["Ce", "36f", 0.0161, 0.158, 0.0719], ["B", "12c", 0, 0, 0.165], ["B", "36f", 0.029, 0.469, 0.626], ["N", "6b", 0, 0, 0], ["N", "36f", 0.003, 0.207, 0.957], ["N", "36f", 0.0077, 0.4833, 0.4203], ["N", "36f", 0.0147, 0.1063, 0.8333], ["N", "36f", 0.044, 0.453, 0.821]]}}, "notes_on_the_results": {"notes": ["It was stopped before it finished."]}, "run_times": {"this_calculation": ["The learned potential PET-MAD, first guess at the structure, which DFT may not use (96 atoms): 20 s on 4 vCPUs (AMD EPYC).", "VASP, BEEF-vdW single point (96 atoms, 4 k-points, spin-polarised, light settings): 3.3 h on 32 vCPUs (Intel Xeon).", "The learned potential PET-OMat, finite-difference Hessian to precondition DFT's relaxation (96 atoms): 21 s on 4 vCPUs (AMD EPYC).", "VASP, BEEF-vdW relaxation, unfinished (96 atoms, 3×3×3 k-mesh, spin-polarised): 5.0 h on 32 vCPUs (Intel Xeon).", "Together these used 266 vCPU-hours."]}}